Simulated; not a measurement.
{"formula": "Sr2ZnMoO6", "space_group": "Fm-3m", "property": "electric field gradients and quadrupole couplings", "method": {"name": "r²SCAN", "program": "dft", "known_error": "In our tests on 74 crystals, 83 quadrupole couplings of various elements lay typically 10% from the measured ones, and within 25% four times in five, though small ones can be far off."}, "notes": ["The gradients are for atoms at rest. Vzz is the tensor's principal value of largest size. A coupling is the size of eQVzz/h, for the isotope's tabulated quadrupole moment Q (Stone, IAEA, INDC(NDS)-0833, 2021).", "The remaining notes are on the crystal's structure and ground state.", "A real form can lie above another if it is made at high pressure or temperature. DFT can also misrank two forms, as r²SCAN puts rutile above anatase, and hcp Co above bcc.", "The gap in r²SCAN is typically 20 to 30% too narrow, by our tests."], "values": {"sites": {"Sr": {"Vzz_1e21_V_per_m2": 0.0}, "Zn": {"Vzz_1e21_V_per_m2": 0.0}, "Mo": {"Vzz_1e21_V_per_m2": 0.0}, "O": {"Vzz_1e21_V_per_m2": 1.9, "asymmetry": 0.0, "Vzz_axis": "along ⟨100⟩ (along its bonds to Mo and Zn)", "isotope": "17O", "quadrupole_coupling_size_MHz": 1.17, "highest_NQR_line_MHz": 0.352}}}, "structure": {"cell": {"a": 7.927}, "sites": [["Sr", "8c", 0.25, 0.25, 0.25], ["Zn", "4a", 0, 0, 0], ["Mo", "4b", 0.5, 0.5, 0.5], ["O", "24e", 0.2594, 0, 0]], "relaxed_in": "r²SCAN", "starting_structure": "a calculated one from the Materials Project"}, "ground_state": {"method": "r²SCAN", "program": "dft", "energy_above_hull_meV_per_atom": 13, "magnetic_order": "none"}, "notes_on_the_results": {"notes": ["Among the atoms of O, Vzz lies along 3 different directions.", "By Löwdin's projections, O's p orbital along the axis of Vzz holds 1.65 electrons, and the two across it 1.67 each on average. These counts move charge from anions to cations, so they compare only between sites with like neighbours, and to about 0.03 electron. In our tests an imbalance of under 0.2 electron followed the gradient poorly.", "The remaining notes are on the crystal's structure and ground state.", "Another structure of this formula, a measured one (COD 1563082) in space group I4/m, lies 11 meV per atom below the crystal."]}, "run_times": {"this_property": ["r²SCAN single point with electric field gradients (10 atoms, 7×7×7 k-mesh): 4 s on 4 vCPUs (AMD EPYC).", "r²SCAN single point (10 atoms, 7×7×7 k-mesh): 7 s on 4 vCPUs (AMD EPYC).", "Together these used 44 vCPU-seconds."]}}